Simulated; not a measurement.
{"formula": "KAl3(SO4)2(OH)6", "space_group": "R-3m", "property": "sound speeds, the Debye temperature, and rough estimates of the thermal conductivity", "method": {"name": "Christoffel's equation for sound, starting from the crystal as relaxed in revPBE", "program": "dft", "run_in": "revPBE", "by_quantity": ["Debye temperature, longitudinal speed of sound, transverse speed of sound: revPBE, from the elastic constants"], "in_general": "The elastic constants, from strained cells in the ground state's own method, give the speeds and the Debye temperature. Cahill's model gives the conductivity of a glass, and Slack's formula a rough one for the crystal, with no scattering calculated and the anharmonicity guessed from Poisson's ratio. In our test on 51 measured crystals, with r²SCAN's elastic constants, Slack's was typically off by a factor of 2.6, either way. The ground state's own program gives the stresses. Our own scripts fit the elastic constants to them, and apply the published formulas."}, "values": {"longitudinal_sound_speed_of_a_polycrystal_in_km/s": 5.65, "shear_sound_speed_of_a_polycrystal_in_km/s": 3.6, "Debye_mean_of_the_sound_speeds_in_km/s": 3.73, "highest_sound_speed_in_any_direction_in_km/s": 7.5, "lowest_sound_speed_in_any_direction_in_km/s": 2.96, "acoustic_impedance_of_a_polycrystal_in_MRayl": 14.3, "Debye_temperature_from_the_elastic_constants_in_K": 508, "least_lattice_thermal_conductivity_at_300_K_by_Cahill's_model_in_W/(m_K)": 1.26, "lattice_thermal_conductivity_at_300_K_by_Slack's_formula_in_W/(m_K)": 4.5}, "structure": {"cell": {"a": 7.142, "c": 18.497}, "sites": [["K", "3a", 0, 0, 0], ["Al", "9d", 0.5, 0, 0.5], ["H", "18h", 0.1408, 0.8592, 0.5537], ["S", "6c", 0, 0, 0.296], ["O", "6c", 0, 0, 0.3752], ["O", "18h", 0.1146, 0.8854, 0.7323], ["O", "18h", 0.1258, 0.8742, 0.1409]], "relaxed_in": "revPBE", "starting_structure": "a measured one from the Crystallography Open Database"}, "notes_on_the_results": {"notes": ["Sound, from the elastic constants by the DFT code's revPBE: in a polycrystal 5.65 km/s lengthwise and 3.60 in shear, from a bulk modulus of 37.1 GPa, a shear modulus of 32.7 GPa and a density of 2.52 g/cm³. Its acoustic impedance is 14.3 MRayl.", "The three waves' speeds in km/s are 7.50, 4.63 and 2.96 along a; 3.61, 2.96 and 2.96 along c. Over all directions they range from 2.96 to 7.50.", "Debye temperature: 508 K, from a mean speed of 3.73 km/s, which is over the single crystal's directions and weights the slowest waves most.", "Cahill's model gives 1.26 W/(m K) at 300 K for the conductivity that its lattice would have as a glass, which is roughly the least that it could have.", "Slack's formula gives 4.5 W/(m K) at 300 K, for 26 atoms in the primitive cell and a Grüneisen parameter of 1.14, which is only guessed from Poisson's ratio, 0.16. No scattering of phonons was calculated."]}, "run_times": {"this_calculation": ["revPBE relaxation in a fixed cell for the elastic constants, 4 runs (26 atoms, 4×4×4 k-mesh): from 8 s (6 steps) to 25 s (5 steps) on 16 vCPUs, summing to 55 s.", "revPBE relaxation in a fixed cell for the elastic constants (26 atoms, 4×4×4 k-mesh, 2 steps): 8 s on 4 vCPUs (AMD EPYC).", "Together these used 15 vCPU-minutes."]}}